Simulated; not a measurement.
{"formula": "RuNbO4", "space_group": "I4_1md", "property": "vacancy", "of": {"defect": "Ru vacancy", "charge": 0}, "method": {"name": "r²SCAN supercell, relaxed in a fixed cell", "program": "dft", "known_error": "In 25 pure metals the vacancy's energy was 0.3 eV from the measured one on average and up to 1.1 eV off; no alloy or metallic compound was checked, and of magnetic compounds only two oxides, whose O vacancies were 0.3 and 0.9 eV too high."}, "notes": ["The remaining notes are on the crystal's structure and ground state.", "Without a U, r²SCAN can turn an insulating oxide or halide with moments into a metal.", "r²SCAN can give a metal moments that are too large, or that the real one lacks, and can choose the wrong order."], "caution": "The crystal's structure or ground state is in some doubt; see the notes after the results.", "values": {"formation_energy_with_its_atom_put_in_its_element_eV": null, "element_as": null, "change_of_net_moment_muB": null}, "structure": {"cell": {"a": 6.793, "c": 5.811}, "sites": [["Ru", "4a", 0, 0, 0], ["Nb", "4a", 0, 0, 0.4724], ["O", "8b", 0, 0.2008, 0.7389], ["O", "8b", 0, 0.2126, 0.2523]], "relaxed_in": "r²SCAN", "starting_structure": "a calculated one from the Alexandria database"}, "ground_state": {"method": "r²SCAN", "program": "dft", "energy_above_hull_meV_per_atom": 18, "magnetic_order": "ferromagnetic"}, "notes_on_the_results": {"notes": ["Its energy isn't settled. It changes the moments of atoms over 5.4 Å away by up to 0.5 μB, so the supercell has left the crystal's magnetic state. In a supercell of 72 atoms that repeats every 9.6 Å, the calculation gave 1.95 eV for the vacancy, against hcp Ru (space group P6_3/mmc). The vacancy is set against the supercell relaxed without it, which lies 0.02 eV under the undistorted crystal. The cell's net moment changed by +2.00 μB. A lone vacancy's energy in this crystal may be very different, so nothing here counts as a value. A learned potential (PET-OMat) gave DFT its first guess.", "The remaining notes are on the crystal's structure and ground state.", "The ground state leaves out spin–orbit coupling, which is strong on Ru, and can change or remove the moments, and with them the order and any gap."]}, "run_times": {"this_property": ["The learned potential PET-OMat, relaxations of a supercell with a vacancy (71 atoms, 1 defect position): 61 s on 16 vCPUs (AMD EPYC).", "r²SCAN relaxation in a fixed cell, 4 runs (3×3×3 k-mesh, spin-polarised): from 2.4 min (71 atoms, 8 steps) to 8.9 min (71 atoms, 16 steps) on 16 vCPUs (AMD EPYC), summing to 18 min.", "r²SCAN single point, 2 runs (12 atoms, spin-polarised): 19 s (162 k-points) and 51 s (1,080 k-points) on 4 vCPUs.", "r²SCAN single point, 5 runs (spin-polarised): from 73 s (71 atoms, 3×3×3 k-mesh) to 11 min (71 atoms, 180 k-points) on 16 vCPUs (AMD EPYC), summing to 30 min.", "Together these used 13 vCPU-hours.", "Its runs, timed or not, include those on the perfect crystal, but not any shared ones behind its element's energy."]}}